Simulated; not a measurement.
{"formula": "Y2Si4CN6", "space_group": "P2_1/c", "property": "electronic permittivity and Born charges", "method": {"name": "HSE06 perturbation theory, with the ions held, on the structure from r²SCAN", "program": "dft", "known_error": "In our tests of HSE06 on 19 crystals without moments, the electronic permittivity was typically 2% from the measured one, and at worst 35% too low."}, "notes": ["The indices and the reflectance, at normal incidence, hold well below the gap and above the vibrations, and the polarisability is by Clausius and Mossotti's relation. A single permittivity is a mean over directions, and the single index and the reflectance follow from the mean electronic permittivity. The principal indices are listed lowest first, and the birefringence is their spread.", "Tensors have x along a and y in the plane of a and b, and a Born tensor is that of the atom at its site's listed position, with a row for each direction of the field. An element's sites are numbered in the structure's order.", "The structure's stability wasn't tested in HSE06.", "The remaining notes are on the crystal's structure and ground state.", "The gap in r²SCAN is typically 20 to 30% too narrow, by our tests."], "caution": "Some of these results are doubtful; see the notes after them.", "values": {"electronic_permittivity": 5.0, "refractive_index": 2.24, "principal_refractive_indices": [2.216, 2.243, 2.252], "birefringence": 0.036, "reflectance_below_the_gap": 0.146, "electronic_polarisability_Å3_per_formula_unit": 20.7, "electronic_permittivity_tensor": [[5.07, 0, -0.01], [0, 4.91, 0], [-0.01, 0, 5.03]], "born_charges_e": [{"site": "Y1", "mean": 3.82, "tensor": [[3.83, 0.24, -0.23], [0.27, 3.78, 0.17], [-0.16, 0.18, 3.85]]}, {"site": "Y2", "mean": 3.8, "tensor": [[4.01, -0.28, 0.16], [-0.26, 3.51, -0.36], [0.17, -0.25, 3.87]]}, {"site": "Si1", "mean": 3.13, "tensor": [[3.22, -0.09, 0], [-0.2, 2.87, -0.04], [0.02, -0.09, 3.3]]}, {"site": "Si2", "mean": 3.0, "tensor": [[3.17, -0.12, 0.04], [-0.04, 2.61, 0.1], [0.02, 0.02, 3.22]]}, {"site": "Si3", "mean": 3.08, "tensor": [[3.3, 0.11, 0.02], [0.13, 2.73, -0.25], [-0.05, -0.15, 3.21]]}, {"site": "Si4", "mean": 3.11, "tensor": [[2.94, 0.05, -0.02], [0.05, 3.59, -0.06], [0.01, -0.05, 2.8]]}, {"site": "C", "mean": -2.52, "tensor": [[-2.46, 0.03, -0.03], [0.05, -2.66, -0.03], [-0.1, 0.03, -2.45]]}, {"site": "N1", "mean": -2.9, "tensor": [[-3.17, 0.13, -0.2], [-0.02, -2.33, -0.41], [-0.23, -0.27, -3.21]]}, {"site": "N2", "mean": -2.86, "tensor": [[-3.36, -0.08, 0.16], [0.05, -2.35, 0.26], [0.15, 0.22, -2.88]]}, {"site": "N3", "mean": -2.96, "tensor": [[-2.8, 0.04, -0.23], [-0.15, -3.31, 0.09], [-0.29, 0.13, -2.76]]}, {"site": "N4", "mean": -2.87, "tensor": [[-3.13, 0.21, 0.07], [0.01, -3.05, 0.04], [0.17, 0.05, -2.42]]}, {"site": "N5", "mean": -2.93, "tensor": [[-2.61, -0.05, 0.11], [-0.08, -3.1, 0.04], [0.13, 0.11, -3.06]]}, {"site": "N6", "mean": -2.9, "tensor": [[-2.94, 0.45, 0.15], [0.48, -2.29, -0.31], [0.15, -0.26, -3.47]]}]}, "structure": {"cell": {"a": 5.921, "b": 9.922, "c": 11.882, "beta": 119.63}, "sites": [["Y", "4e", 0.1562, 0.0875, 0.4185], ["Y", "4e", 0.1703, 0.066, 0.9053], ["Si", "4e", 0.1772, 0.2276, 0.659], ["Si", "4e", 0.2993, 0.706, 0.8238], ["Si", "4e", 0.3362, 0.7119, 0.5792], ["Si", "4e", 0.495, 0.5205, 0.2496], ["C", "4e", 0.4762, 0.7085, 0.2466], ["N", "4e", 0.0037, 0.2097, 0.0018], ["N", "4e", 0.0184, 0.2378, 0.2455], ["N", "4e", 0.2015, 0.054, 0.6371], ["N", "4e", 0.2603, 0.5361, 0.7788], ["N", "4e", 0.4405, 0.5441, 0.6016], ["N", "4e", 0.4614, 0.7155, 0.9901]], "relaxed_in": "r²SCAN", "starting_structure": "a calculated one from the Materials Project"}, "ground_state": {"method": "r²SCAN", "program": "dft", "energy_above_hull_meV_per_atom": 0, "magnetic_order": "none"}, "notes_on_the_results": {"notes": ["Those differ slightly, which adds to the error of any difference between the runs, and can by itself fail a check.", "The field's k-mesh was a little too coarse. So HSE06's response is corrected by two thirds of the change that r²SCAN shows from that mesh to a converged one, since HSE06's electronic permittivity changed by about that share in our tests. Uncorrected, the mean electronic permittivity is 4.90."]}, "run_times": {"this_property": ["HSE06 single point (52 atoms, 4 k-points): 23 s on 16 vCPUs (AMD EPYC).", "HSE06 DFPT permittivity and Born charges with their ground state (52 atoms, 4 k-points): 18 min on 16 vCPUs (AMD EPYC).", "r²SCAN DFPT permittivity and Born charges with their ground state (52 atoms, 4 k-points): 98 s on 16 vCPUs (AMD EPYC).", "r²SCAN DFPT permittivity and Born charges with their ground state (52 atoms, 16 k-points, further k-points of its own for the field's response): 56 s on 16 vCPUs (AMD EPYC).", "Together these used 5.5 vCPU-hours."]}}